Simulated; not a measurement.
{"reaction": "MoHCl3(PMe3)2 → MoCl2(PMe3)2 + HCl", "what": "Reductive elimination of H–Cl from trichlorohydridobis(trimethylphosphine)molybdenum, in the gas", "ligands": {"PMe3": "trimethylphosphine"}, "about": "Each species is calculated as one uncharged molecule in vacuum, in its lowest form found, whatever its form in a real solid, liquid or vapour. Molecules are chosen to fill series, and some have never been made.", "series": ["Reductive elimination of H–Cl from MoHCl3Z2 (Z neutral), in the gas"], "method": {"program": "The DFT code, in Gaussian basis sets, with all electrons and scalar relativity (X2C).", "structures": "Shapes, conformers and spins were searched with the learned potential OrbMol-v2. The lowest few of each spin were then relaxed in PBE0-D3(BJ), which also gave the harmonic vibrations. That used x2c-TZVPPall on C and H, and the energies' basis on other atoms.", "energies": "Single points on those structures, each with a search for lower electronic states, in x2c-TZVPPall (quadruple zeta from K on) with added diffuse functions, and with no counterpoise correction. Open shells are unrestricted, and so is a singlet where that lowers it. Each species has the spin that is lowest in ωB97M-V, which is the main method. ωB97M(2) is a double hybrid. Its second-order term can fail badly for a partly filled d shell, above all in the first row.", "thermal_terms": "An ideal gas at 1 bar, of rigid rotors with PBE0-D3(BJ)'s unscaled harmonic vibrations. The entropy of modes under about 100 cm⁻¹ is damped by Grimme's formula. Only one conformer counts, so entropies and free energies of floppy molecules are rough. All the methods share these terms, and the spin–orbit shift.", "charges_and_bond_orders": "Intrinsic charges and spin populations come from the DFT code's own form of intrinsic atomic orbitals, and bond orders are Wiberg–Mayer indices in similar orbitals.", "spin_orbit_coupling": "Its shift is that of self-consistent two-component PBE0, in a triple-zeta basis with spin–orbit core potentials on heavy atoms. A light degenerate radical has its first-order lowering instead, and a free F, Cl or Br atom has its hydride's shift plus that lowering (an atom's from the DFT code's built-in PBE atom)."}, "check_against_measurements": "This reaction counts as unchecked, as the check had too few cases like it. On 16 measured enthalpies of reductive elimination (of H2, CH4, SiH4 or a halogen, mostly from groups 13 and 14), ωB97M-V is off by a mean of 11 kJ/mol (3.7%), and passes the marks that were set beforehand.", "check_of_the_search": "Of 139 random reactions that were searched again, with 2.5 times the effort and other random starts, 0 of 263 species and 2 of 32 saddles came out over 4 kJ/mol lower. The largest fall in a barrier was 41 kJ/mol (13%). The reaction enthalpies moved by a mean of 0.1 kJ/mol (0.04%). That leaves out 1 whose repeat hadn't ended.", "doubts": ["Some of these results are doubtful; see the notes after them."], "products_less_reactants": {"enthalpy_at_298_K_kJ_per_mol": {"ωB97M-V": 144.2, "PBE0-D3(BJ)": 156.8, "r²SCAN-D4": 175.3, "ωB97M(2)": 161.1}, "agreement": "The 4 values agree on its sign. They span 31 kJ/mol, or 22% of ωB97M-V's.", "its_parts_kJ_per_mol": {"ωB97M-V electronic energy": 147.8, "spin–orbit shift": -0.2, "PBE0-D3(BJ) zero-point energy": -8.9, "heating to 298 K": 5.6}, "PBE0-D3(BJ)_entropy_at_298_K_J_per_mol_K": 168, "ωB97M-V_Gibbs_energy_at_1_bar_kJ_per_mol": {"298 K": 94, "500 K": 61, "700 K": 30}, "D3(BJ)_dispersion's_part_of_PBE0's_value_kJ_per_mol": 27.9}, "barrier": {"path": "One step, in the reactant's spin, in which a hydrogen moves from the centre to the ligand, which leaves. No other mechanism was searched, and one may be faster. No saddle in the product's spin was searched, nor the crossing to it, so the real rate may be higher or lower by powers of ten.", "search": "It's the lowest found in 32 tries with the learned potential OrbMol-v2, refined in PBE0-D3(BJ). It was followed downhill to both sides in PBE0-D3(BJ) too.", "check_against_measurements": "This reaction counts as unchecked, as the check had too few cases like it. A check on 9 measured activation energies (of β-hydride elimination from alkyls of B, Al and Ga, and of the decay of SiH4, Si2H6 and GeH4) missed its marks, as only 5 gave a saddle in PBE0. With ωB97M-V added for such saddles, 9 of the same cases give one, and ωB97M-V is off by a mean of 10 kJ/mol (6.3%), and most on Si2H6, whose saddle lies under its products. Its changes between like molecules are 83% off, and too few are clear for a verdict.", "notes": ["The saddle is a triplet, and leads to products of that spin or to their complex. Reaching the quintet product needs a change of spin, and a saddle in that spin may lie lower."], "from_the_separate_reactants_to_the_saddle_without_tunnelling": {"enthalpy_at_298_K_kJ_per_mol": {"ωB97M-V": 171.9, "PBE0-D3(BJ)": 181.0, "r²SCAN-D4": 189.9, "ωB97M(2)": 176.2}, "agreement": "The 4 values agree on its sign. They span 18 kJ/mol, or 10% of ωB97M-V's.", "its_parts_kJ_per_mol": {"ωB97M-V electronic energy": 174.9, "spin–orbit shift": -0.2, "PBE0-D3(BJ) zero-point energy": -4.0, "heating to 298 K": 1.2}, "PBE0-D3(BJ)_entropy_at_298_K_J_per_mol_K": 11, "ωB97M-V_Gibbs_energy_at_1_bar_kJ_per_mol": {"298 K": 169, "500 K": 167, "700 K": 167}, "D3(BJ)_dispersion's_part_of_PBE0's_value_kJ_per_mol": 0.4}, "saddle_in_PBE0-D3(BJ)": {"imaginary_wavenumber_cm⁻¹": 461, "breaking": [{"bond": "Mo–H", "length_Å": 2.689, "order": 0.04}, {"bond": "Mo–Cl", "length_Å": 2.699, "order": 0.24}], "forming": [{"bond": "Cl–H", "length_Å": 1.293, "order": 0.88}], "moving_hydrogen's_intrinsic_charge_e": 0.23, "centre's_intrinsic_charge_e": 0.42, "atoms_Å": "Mo 0.000 0.000 0.000; H 0.062 0.450 -2.650; Cl 0.609 0.517 2.192; Cl -1.538 -1.774 0.427; Cl -0.330 -0.779 -2.563; C 3.535 0.231 -0.077; P 2.049 1.142 -0.639; C 2.390 2.794 0.060; C 2.469 1.412 -2.404; H 3.465 0.103 1.004; H 3.548 -0.759 -0.537; H 4.459 0.757 -0.325; H 2.185 2.761 1.130; H 3.429 3.084 -0.107; H 1.733 3.532 -0.400; H 3.460 1.859 -2.500; H 2.466 0.464 -2.944; H 1.743 2.085 -2.865; C -1.098 3.534 -0.393; P -1.530 1.772 -0.181; C -2.584 1.841 1.305; C -2.756 1.515 -1.509; H -0.558 3.674 -1.330; H -1.995 4.158 -0.397; H -0.455 3.843 0.431; H -3.368 2.595 1.205; H -1.958 2.065 2.168; H -3.024 0.856 1.456; H -2.293 1.629 -2.489; H -3.569 2.236 -1.416; H -3.152 0.503 -1.426"}}, "rates": {"method": "Transition-state theory for this one path, with no tunnelling or recrossing. It's capped where the step or its reverse would outrun the collisions of hard spheres 5 Å across. No saddle in the product's spin was searched, nor the crossing to it, so the real rate may be higher or lower by powers of ten. It's the forward rate alone, in the high-pressure limit, so a small molecule at a reactor's pressure can be far slower, and a surface far faster. The rates aren't checked against measurements, and an error of 10 kJ/mol changes one 8-fold at 300 °C. The methods share their entropies, whose error can be tenfold too, and isn't in the spread.", "200 °C": {"log10_of_the_rate_per_s": {"ωB97M-V": -5.5, "PBE0-D3(BJ)": -6.5, "r²SCAN-D4": -7.5, "ωB97M(2)": -6.0}, "spread_across_methods_in_powers_of_ten": 2.0, "in_ωB97M-V": {"set_by": "the saddle", "ΔH_kJ_per_mol": 172, "log10_of_the_prefactor_of_exp(−ΔH/RT)_per_s": 13.5}}, "300 °C": {"log10_of_the_rate_per_s": {"ωB97M-V": -2.1, "PBE0-D3(BJ)": -3.0, "r²SCAN-D4": -3.8, "ωB97M(2)": -2.5}, "spread_across_methods_in_powers_of_ten": 1.6, "in_ωB97M-V": {"set_by": "the saddle", "ΔH_kJ_per_mol": 171, "log10_of_the_prefactor_of_exp(−ΔH/RT)_per_s": 13.5}}, "400 °C": {"log10_of_the_rate_per_s": {"ωB97M-V": 0.2, "PBE0-D3(BJ)": -0.5, "r²SCAN-D4": -1.2, "ωB97M(2)": -0.1}, "spread_across_methods_in_powers_of_ten": 1.4, "in_ωB97M-V": {"set_by": "the saddle", "ΔH_kJ_per_mol": 171, "log10_of_the_prefactor_of_exp(−ΔH/RT)_per_s": 13.5}}}, "species": [{"species": "MoHCl3(PMe3)2", "name": "trichlorohydridobis(trimethylphosphine)molybdenum", "formula": "C6H19Cl3MoP2", "spin": "triplet", "⟨S²⟩_in_ωB97M-V": 2.015, "spins_tried": ["singlet", "triplet"], "electronic_energies_of_other_low_spins_over_this_one_kJ_per_mol": {"broken-symmetry singlet (a mixture of spins, with ⟨S²⟩ = 0.78 in ωB97M-V)": {"ωB97M-V": 23.6, "PBE0-D3(BJ)": 25.4, "r²SCAN-D4": 27.7, "ωB97M(2)": 18.9}}, "starts_relaxed": {"by the learned potential": 66, "by DFT, until clearly higher": 3}, "in_PBE0-D3(BJ)": {"bonds_to_the_centre": [{"ligand": "H", "count": 1, "distances_Å": {"Mo–H": 1.676}, "bond_order": 0.76, "relaxed_force_constant_N_per_m": 213, "ligand's_intrinsic_charge_e": -0.16}, {"ligand": "Cl", "count": 2, "distances_Å": {"Mo–Cl": 2.364}, "bond_order": 0.7, "relaxed_force_constant_N_per_m": 158, "ligand's_intrinsic_charge_e": -0.46}, {"ligand": "Cl", "count": 1, "distances_Å": {"Mo–Cl": 2.387}, "bond_order": 0.61, "relaxed_force_constant_N_per_m": 151, "ligand's_intrinsic_charge_e": -0.51}, {"ligand": "PMe3", "count": 1, "distances_Å": {"Mo–P": 2.49}, "bond_order": 0.56, "relaxed_force_constant_N_per_m": 125, "ligand's_intrinsic_charge_e": 0.37}, {"ligand": "PMe3", "count": 1, "distances_Å": {"Mo–P": 2.433}, "bond_order": 0.69, "relaxed_force_constant_N_per_m": 126, "ligand's_intrinsic_charge_e": 0.45}], "angles_degrees": {"Cl–Mo–Cl": [89, 98, 137], "Cl–Mo–H": [89, 121, 123], "Cl–Mo–P": [81, 82, 83, 140, 166], "H–Mo–P": [66, 68], "P–Mo–P": [113]}, "centre's_charge_e": {"intrinsic": 0.77, "Bader": 1.54}, "centre's_intrinsic_spin_population": 1.86, "dipole_moment_D": 8.08, "highest_filled_level_eV": -5.76, "orbital_gap_eV": 3.47, "zero_point_energy_kJ_per_mol": 633.0, "entropy_at_298_K_J_per_mol_K": 641, "strongest_harmonic_infrared_bands_[cm⁻¹,km/mol]": [[301, 66], [355, 72], [966, 324], [980, 78], [1305, 84]], "atoms_Å": "Mo 0.000 0.000 0.000; H -0.075 1.113 -1.251; Cl 0.529 0.669 2.205; Cl -1.806 -1.466 0.535; Cl 0.778 -1.597 -1.546; C 3.563 0.054 0.283; P 2.221 1.028 -0.457; C 2.494 2.704 0.191; C 2.698 1.174 -2.201; H 3.405 0.000 1.361; H 3.527 -0.955 -0.128; H 4.536 0.502 0.074; H 2.275 2.711 1.258; H 3.525 3.018 0.022; H 1.823 3.401 -0.311; H 3.721 1.541 -2.293; H 2.606 0.196 -2.671; H 2.017 1.863 -2.702; C -1.229 3.370 0.193; P -1.779 1.641 0.253; C -2.767 1.566 1.770; C -2.992 1.495 -1.084; H -0.734 3.563 -0.759; H -2.075 4.049 0.306; H -0.519 3.540 1.003; H -3.562 2.312 1.740; H -2.115 1.747 2.623; H -3.188 0.566 1.860; H -2.496 1.637 -2.044; H -3.788 2.232 -0.967; H -3.410 0.489 -1.054"}}, {"species": "MoCl2(PMe3)2", "name": "dichlorobis(trimethylphosphine)molybdenum", "formula": "C6H18Cl2MoP2", "spin": "quintet", "⟨S²⟩_in_ωB97M-V": 6.014, "spins_tried": ["singlet", "triplet", "quintet"], "electronic_energies_of_other_low_spins_over_this_one_kJ_per_mol": {"triplet": {"ωB97M-V": 8.0, "PBE0-D3(BJ)": 2.3, "r²SCAN-D4": -8.0, "ωB97M(2)": -4.5}, "broken-symmetry singlet (a mixture of spins, with ⟨S²⟩ = 0.99 in ωB97M-V)": {"ωB97M-V": 36.5, "PBE0-D3(BJ)": 29.5, "r²SCAN-D4": 18.7, "ωB97M(2)": 22.8}}, "starts_relaxed": {"by the learned potential": 102, "by DFT, until clearly higher": 6}, "in_PBE0-D3(BJ)": {"bonds_to_the_centre": [{"ligand": "Cl", "count": 2, "distances_Å": {"Mo–Cl": 2.401}, "bond_order": 0.59, "relaxed_force_constant_N_per_m": 152, "ligand's_intrinsic_charge_e": -0.59}, {"ligand": "PMe3", "count": 2, "distances_Å": {"Mo–P": 2.546}, "bond_order": 0.47, "relaxed_force_constant_N_per_m": 108, "ligand's_intrinsic_charge_e": 0.28}], "angles_degrees": {"Cl–Mo–Cl": [180], "Cl–Mo–P": [87, 93], "P–Mo–P": [180]}, "centre's_charge_e": {"intrinsic": 0.62, "Bader": 1.1}, "centre's_intrinsic_spin_population": 3.86, "dipole_moment_D": 0.04, "highest_filled_level_eV": -5.1, "orbital_gap_eV": 3.7, "zero_point_energy_kJ_per_mol": 606.2, "entropy_at_298_K_J_per_mol_K": 622, "strongest_harmonic_infrared_bands_[cm⁻¹,km/mol]": [[340, 81], [969, 385], [1308, 64], [1456, 42], [3051, 71]], "atoms_Å": "Mo 0.000 0.000 0.000; Cl -0.736 0.091 -2.283; Cl 0.727 -0.091 2.286; C 0.766 -3.249 -1.510; P -0.241 -2.528 -0.178; C -1.929 -3.055 -0.608; C 0.176 -3.525 1.283; H 0.574 -4.318 -1.619; H 0.525 -2.731 -2.439; H 1.823 -3.093 -1.291; H -2.228 -2.533 -1.518; H -1.980 -4.134 -0.763; H -2.613 -2.773 0.193; H 1.212 -3.331 1.560; H -0.448 -3.208 2.118; H 0.034 -4.590 1.095; C -0.130 3.522 -1.301; P 0.255 2.528 0.170; C -0.768 3.261 1.483; C 1.939 3.043 0.626; H 0.015 4.587 -1.113; H 0.508 3.199 -2.123; H -1.162 3.333 -1.596; H -1.822 3.112 1.248; H -0.546 2.745 2.418; H -0.570 4.329 1.591; H 1.996 4.123 0.778; H 2.219 2.523 1.542; H 2.634 2.753 -0.163"}}, {"species": "HCl", "name": "hydrogen chloride", "formula": "HCl", "smiles": "Cl", "spin": "singlet"}], "notes_on_the_results": {"doubts": ["The methods disagree on the spin of MoCl2(PMe3)2: the triplet is lower in r²SCAN-D4 and ωB97M(2). Every value is for the quintet."]}, "run_times": ["search over shapes, conformers and spins, with the learned potential OrbMol-v2, 3 runs (2 to 31 atoms): 9 to 768 s each on 4 vCPUs (AMD EPYC).", "PBE0-D3(BJ) relaxations and vibrations, in the DFT code, 2 runs (29 to 31 atoms): 1,524 to 1,832 s each on 16 vCPUs (AMD EPYC).", "single points in four functionals, with PBE0's charges and bond orders, in the DFT code, 6 runs (29 to 31 atoms): 99 to 710 s each on 16 vCPUs (AMD EPYC).", "PBE0-D3(BJ) relaxations and vibrations, in the DFT code (2 atoms): 4 s on 4 vCPUs (AMD EPYC).", "single points in four functionals, with PBE0's charges and bond orders, in the DFT code (2 atoms): 8 s on 4 vCPUs (AMD EPYC).", "PBE0 single points without and with spin–orbit coupling, in the DFT code, 2 runs (31 atoms): 162 to 191 s each on 16 vCPUs (AMD EPYC).", "PBE0 single points without and with spin–orbit coupling, in the DFT code (29 atoms): 134 s on 8 vCPUs (AMD EPYC).", "PBE0 single points without and with spin–orbit coupling, in the DFT code (2 atoms): 3 s on 4 vCPUs (AMD EPYC).", "search for the saddle point, with the learned potential OrbMol-v2 (31 atoms): 577 s on 4 vCPUs (AMD EPYC).", "PBE0-D3(BJ) saddle search and vibrations, in the DFT code (31 atoms): 1,410 s on 16 vCPUs (AMD EPYC)."]}